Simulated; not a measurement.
{"formula": "Hg3CdS4", "space_group": "Pmn2_1", "property": "point defect", "of": {"defect": "S on Cd's site"}, "method": {"name": "HSE06 supercell at one k-point, with the atoms held where r²SCAN+rVV10 left them after a search in PBEsol, and corrected for its size", "program": "VASP 6.6.1, with our DFT code for the band gap and the permittivities, and pydefect 0.10.1 for the correction"}, "notes": ["Only the nearest neighbours are listed, so longer bonds may be left out."], "caution": "Some of these results are doubtful; see the notes after them.", "structure": {"cell": {"a": 8.323, "b": 7.209, "c": 6.791}, "sites": [["Hg", "2a", 0, 0.1672, 0], ["Hg", "4b", 0.2497, 0.3333, 0.4999], ["Cd", "2a", 0, 0.8327, 0.4997], ["S", "2a", 0, 0.1641, 0.6231], ["S", "2a", 0, 0.8332, 0.1262], ["S", "4b", 0.2486, 0.6673, 0.6229]], "relaxed_in": "r²SCAN+rVV10", "starting_structure": "a calculated one from the Alexandria database"}, "values": {"host_band_gap_eV": 0.89, "stable_charges": [3, 2, 1, 0], "further_charges_may_be_stable": true, "transition_levels": [{"charges": "+3/+2", "above_valence_band_eV": 0.02, "below_conduction_band_eV": 0.87}, {"charges": "+2/+1", "above_valence_band_eV": 0.35, "below_conduction_band_eV": 0.54}, {"charges": "+1/0", "above_valence_band_eV": 0.57, "below_conduction_band_eV": 0.32}]}, "ground_state": {"method": "r²SCAN+rVV10", "program": "our DFT code", "energy_above_hull_meV_per_atom": 36, "magnetic_order": "none"}, "notes_on_the_results": {"notes": ["Charges from +4 to 0 were calculated, in a supercell of 48 atoms whose images lie 9.9 Å apart. There, at one mean-value k-point, away from Γ, VASP relaxed 19 defect structures with PBEsol, and then, with r²SCAN+rVV10, the best at each charge that the defect held. A relaxation stops, often at its first step in the second functional, once it is predicted to gain under 4 meV more in the first or 8 meV in the second, and that gain is counted. One that runs out of steps may have up to 50 meV left. The size correction (after Kumagai and Oba) uses a static permittivity of 15.6 to 16.8 by axis, from our DFT code's perturbation theory with r²SCAN. That functional gives this crystal a direct gap of only 0.31 eV, so the permittivity is a rough one, from a coarse k-mesh that avoids the points of high symmetry.", "VASP then ran HSE06 on five of the defect's structures and on the perfect cell, with the atoms held. Those are the states that were stable in r²SCAN or might become so, and the hybrid hasn't tested any other charge. The valence-band top is the perfect cell's highest level, moved by r²SCAN's step from its k-point to the true top, and the gap of 0.9 eV is HSE06's by our DFT code. These values leave out spin–orbit coupling, which narrows the ground state's gap by 0.04 eV.", "As the Fermi level rises through the gap, the defect's charge goes from +3 to +2, then +1, then 0. (+3/+2) lies 0.02 eV above the valence-band top and 0.87 eV below the conduction-band bottom. (+2/+1) lies 0.35 eV above the valence-band top and 0.54 eV below the conduction-band bottom. (+1/0) lies 0.57 eV above the valence-band top and 0.32 eV below the conduction-band bottom. No negative state was found to be stable in the gap.", "Counting from the valence-band top, the study from r²SCAN+rVV10's energies, in the same gap, has (+2/+1) at 0.33 eV; (+1/0) at 0.60 eV.", "At a charge of +3, with one unpaired electron and 52% of the atoms' spin on two S, it has 3 S at 1.99 to 2.09 Å, where Cd had 4 S at 2.53 Å (of which 1 S is now 2.90 Å away), and lies 0.4 Å off the site. At a charge of +2, it has 2 S at 1.97 to 2.04 Å, where Cd had 4 S at 2.53 Å (of which 2 S are now 2.79 Å away), and lies 0.5 Å off the site. At a charge of +1, with one unpaired electron and 42% of the atoms' spin on one S, it has 2 S at 1.99 to 2.06 Å, where Cd had 4 S at 2.53 Å (of which 2 S are now 2.97 Å away), and lies 0.9 Å off the site, and one S atom has moved 0.7 Å off its site. At a charge of 0, it has 2 S at 2.03 to 2.11 Å, where Cd had 4 S at 2.53 Å (of which 2 S are now 2.99 to 3.10 Å away), and lies 1.0 Å off the site, and 2 S atoms have moved 0.6 to 0.7 Å off their sites.", "No run was made at a negative charge, since the search stops where PBEsol shows no level of the defect's own for more electrons, so such a state isn't ruled out. That near the valence-band top, and at so high a charge, (+3/+2) may not lie in the gap at all, given the error of the correction for the cell's size.", "The charge +1 is stable by only 0.11 eV, which is within this method's error, so it may not be stable at all.", "Another form of this crystal is 1 meV per atom lower, so this one may be unstable to a distortion that this supercell can't hold.", "The remaining notes are on the crystal's structure and ground state.", "In r²SCAN+rVV10, a gap as narrow as this crystal's is often half the real one, or less."], "on_the_method": {"known_error": "This sort of defect wasn't checked systematically, but donors' levels deeper than 0.1 eV were 0.3 eV from measured ones on average, and anion vacancies' 0.5 eV."}}, "run_times": {"this_property": ["Our DFT code, r²SCAN single point, 2 runs (16 atoms): 17 s (24 k-points) and 50 s (96 k-points) on 4 vCPUs (AMD EPYC).", "Our DFT code, r²SCAN single point with band energies (16 atoms, 72 k-points, bands at 93 k-points): 28 s on 16 vCPUs (AMD EPYC).", "Our DFT code, r²SCAN single point with band energies (16 atoms, 72 k-points, bands at 4 k-points): 35 s on 4 vCPUs (AMD EPYC).", "Our DFT code, HSE06 single point (16 atoms, 54 k-points): 2.0 min on 32 vCPUs (AMD EPYC).", "Our DFT code, r²SCAN single point with band energies (16 atoms, 54 k-points, bands at 4 k-points): 30 s on 4 vCPUs (AMD EPYC).", "Our DFT code, r²SCAN DFPT permittivity and Born charges with their ground state (16 atoms, 24 k-points): 4.3 min on 16 vCPUs (AMD EPYC).", "Our DFT code, r²SCAN DFPT Γ-point phonons with their ground state (16 atoms, 24 k-points): 37 min on 16 vCPUs (AMD EPYC).", "pydefect, finite-size charge corrections, 23 runs: 2 to 3 s each on 4 vCPUs, summing to 52 s.", "Its runs, timed or not, include those on the perfect crystal, and the semilocal search for the defect's structures."]}}